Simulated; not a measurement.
{"formula": "BaSrZnAs2", "space_group": "Cmc2_1", "property": "surface energy and band edges", "of": {"face": "(1 0 0)", "termination": "BaSrZnAs2, with BaSrZnAs2 at 2.20 Å beneath it as cut"}, "method": {"name": "r²SCAN+rVV10 on a slab, with HSE06 for the band edges that are marked so", "program": "dft", "known_error": "In our tests on ten faces, ionisation energies were on average 0.4 eV off in HSE06 and 0.8 in r²SCAN, and up to 1.1 and 1.7 too low (MgO), and seven faces' affinities 0.3 and 0.4 eV off on average, and up to 0.9 and 1.2; the surface energy is untested."}, "notes": ["The slab is bare and stoichiometric. A learned potential (PET-OMat) chose its cut and starting positions, from which r²SCAN+rVV10 relaxed it, with its middle held. A reconstruction may have been missed."], "caution": "The crystal's structure or ground state is in some doubt; see the notes after the results.", "structure": {"cell": {"a": 4.407, "b": 17.105, "c": 7.53}, "sites": [["Ba", "4a", 0, 0.2059, 0], ["Sr", "4a", 0, 0.0292, 0.3151], ["Zn", "4a", 0, 0.4111, 0.1651], ["As", "4a", 0, 0.1594, 0.5867], ["As", "4a", 0, 0.4416, 0.5227]], "relaxed_in": "r²SCAN+rVV10", "starting_structure": "a guess, made by putting other elements into another crystal's structure, and relaxing or resizing it with learned potentials", "slab": {"atoms": 80, "thickness_A": 17.6, "surface_cell": {"a": 7.53, "b": 17.11, "gamma": 90.0}}}, "values": {"surface_energy_J_per_m2": 0.97, "ionisation_energy_eV": 3.57, "electron_affinity_eV": 2.75, "ionisation_energy_hse06_eV": 3.7, "electron_affinity_hse06_eV": 2.56, "gap_at_face_eV": 0.82, "tensile_surface_stress_averaged_over_directions_N_per_m": -0.1, "outer_atoms_move_out_from_slab_middle_A": {"Sr": -0.21, "As": 0.03, "Ba": 0.05, "Zn": -0.14}}, "ground_state": {"method": "r²SCAN+rVV10", "program": "dft", "energy_above_hull_meV_per_atom": 0, "magnetic_order": "none"}, "notes_on_the_results": {"notes": ["The cut breaks 6.2 Ba–As (3.26 to 3.35 Å), 6.2 Sr–As (3.09 to 3.15 Å) and 3.1 Zn–As (2.58 Å) bonds per nm², besides 3.1 Sr–Zn (3.20 Å) contacts, for the two new faces together.", "The remaining notes are on the crystal's structure and ground state.", "At its size, the gap in r²SCAN+rVV10 is typically 20 to 40% too narrow, by our tests, and can be under half the real one."]}, "run_times": {"this_property": ["The learned potential PET-OMat, first guess at the structure, which DFT may not use (10 atoms): 13 s on 4 vCPUs (AMD EPYC).", "The learned potential PET-OMat, screening and relaxations of candidate slabs, 4 runs (at most 128 atoms): from 45 s (1 face) to 4.4 min (13 faces) on 16 vCPUs (AMD EPYC), summing to 7.2 min.", "r²SCAN+rVV10 relaxation in a fixed cell, 4 runs (cell with vacuum): from 20 s (20 atoms, 15 k-points, 5 steps) to 1.9 min (80 atoms, 6 k-points, 6 steps) on 16 vCPUs (AMD EPYC), summing to 3.6 min.", "r²SCAN+rVV10 single point, 16 runs: from 12 s (10 atoms, 128 k-points) to 5.5 min (60 atoms, 49 k-points, cell with vacuum) on 16 vCPUs (AMD EPYC), summing to 21 min.", "r²SCAN+rVV10 single point, 4 runs: from 23 s (10 atoms, 126 k-points) to 28 s (10 atoms, 112 k-points) on 4 vCPUs (AMD EPYC), summing to 1.7 min.", "r²SCAN+rVV10 single point with band energies, 2 runs (cell with vacuum): 54 s (30 atoms, 28 k-points, bands at 26 k-points) and 4.4 min (80 atoms, 8 k-points, bands at 14 k-points) on 16 vCPUs (AMD EPYC).", "r²SCAN+rVV10 single point with band energies, 2 runs (10 atoms, bands at 1 k-point): 12 s (48 k-points) and 17 s (80 k-points) on 4 vCPUs (AMD EPYC).", "HSE06 single point (10 atoms, 48 k-points): 20 s on 16 vCPUs (AMD EPYC).", "HSE06 single point, 2 runs (cell with vacuum): 63 s (20 atoms, 12 k-points) and 2.9 min (50 atoms, 3 k-points) on 16 vCPUs (AMD EPYC).", "Together these used 11 vCPU-hours.", "These runs were for 5 cuts of its faces together."]}}